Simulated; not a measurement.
{"formula": "Sr4NiRuO8", "space_group": "Cmmm", "property": "relaxed structure and formation energy", "method": {"name": "r²SCAN+U (U = 2.4 eV on Ni)", "program": "dft", "known_error": "On oxides and halides with a U in our tests, it missed measured formation enthalpies by 0.03 eV per atom and volumes by 1% on average. Its competing phases and elements may have used one too. Put on one zero, their energies agreed within 0.13 meV per atom in nine of ten, but about one magnetic run in fifty ended in another state."}, "notes": ["A learned potential took the relaxation's first steps, and DFT finished it. No distortion of lower symmetry was looked for, except any that an order of spins or orbitals brings, so the crystal may be unstable against one.", "The hull is built from a list of measured and predicted phases of these elements, in the same method. Most of those were relaxed by a learned potential and then loosely by DFT, which in a few left the potential's cell as it was.", "The energies of the metals with a U, and of O₂, F₂ and Cl₂, each have a shift that is fitted to measured formation enthalpies.", "A label such as Sr1 counts that element's sites, in the structure's order.", "The formation energy is relative to fcc Sr (ferromagnetic in r²SCAN, unlike the real metal; the moments lower that metal by about 8 meV per Sr atom), Ni's fitted energy, hcp Ru and O₂'s fitted energy.", "Our list of phases has no other structure of this formula, so none was compared.", "The calculation leaves out spin–orbit coupling, which is strong on Ru, and can change or remove the moments, and with them the order and any gap.", "r²SCAN+U can choose the wrong magnetic order, or give one to a crystal that really has none."], "caution": "Some of these results are doubtful; see the notes after them.", "values": {"formation_energy_eV_per_atom": -2.398, "energy_above_hull_meV_per_atom": 0, "band_gap_eV": 0.0, "states_at_fermi_level_per_eV_per_atom": 0.08, "unenhanced_sommerfeld_coefficient_mJ_per_K2_per_mol_of_atoms": 0.19, "density_g_per_cm3": 5.63, "volume_Å3_per_atom": 13.43, "magnetic_order": "ferromagnetic", "kind_of_order_is_decided_in_this_method": false, "net_moment_μB_per_formula_unit": 4.0, "dimensions_of_bonding": 3, "is_polar": false, "nearest_neighbours_Å": {"Ru–O": 1.92, "Ni–O": 1.94, "Sr–O": 2.45}, "neighbours": {"Sr1 and Sr2": "9 O at 2.45 to 2.77 Å", "Ni": "6 O (2 at 1.94 and 4 at 1.97 Å) [NiO₆ octahedron]", "Ru": "6 O (4 at 1.92 and 2 at 1.99 Å) [RuO₆ octahedron]", "O1": "1 Ni at 1.94 Å and 5 Sr (1 at 2.47 and 4 at 2.76 Å)", "O2": "1 Ru at 1.99 Å and 5 Sr (1 at 2.45, 2 at 2.76 and 2 at 2.77 Å)", "O3": "1 Ru at 1.92 Å, 1 Ni at 1.97 Å (Ru–O–Ni 180°) and 4 Sr (2 at 2.63 and 2 at 2.64 Å)"}, "shortest_distances_of_other_pairs_Å": {"Sr–Ni": 3.27, "Sr–Ru": 3.27, "Sr–Sr": 3.51, "Ni–Ru": 3.9}, "lowest_mixture_of_other_formulas": [{"formula": "Sr6NiRu2O12", "space_group": "C2/m", "share_of_atoms": 0.5, "formation_energy_eV_per_atom": -2.459, "structure_is_by_analogy": true}, {"formula": "Sr6Ni2RuO12", "space_group": "C2/m", "share_of_atoms": 0.5, "formation_energy_eV_per_atom": -2.333, "structure_is_by_analogy": true}], "energy_above_that_mixture_meV_per_atom": -2}, "structure": {"cell": {"a": 5.511, "b": 12.396, "c": 5.506}, "sites": [["Sr", "4i", 0, 0.3558, 0], ["Sr", "4j", 0, 0.1418, 0.5], ["Ni", "2a", 0, 0, 0], ["Ru", "2c", 0.5, 0, 0.5], ["O", "4i", 0, 0.1565, 0], ["O", "4j", 0, 0.3394, 0.5], ["O", "8o", 0.2535, 0, 0.2527]], "relaxed_in": "r²SCAN+U (U = 2.4 eV on Ni)", "before_relaxation": {"source": "a calculated one, made by putting other elements into a structure from the Materials Project or the Crystallography Open Database and relaxing it with the learned potential PET-OMat", "space_group": "Cmmm", "cell": {"a": 5.567, "b": 12.682, "c": 5.57}, "sites": [["Sr", "4i", 0, 0.3542, 0], ["Sr", "4j", 0, 0.1437, 0.5], ["Ni", "2a", 0, 0, 0], ["Ru", "2c", 0.5, 0, 0.5], ["O", "4i", 0, 0.1635, 0], ["O", "4j", 0, 0.3407, 0.5], ["O", "8o", 0.2579, 0, 0.2595]]}}, "notes_on_the_results": {"notes": ["The states at the Fermi level are averaged over about 0.1 eV. Its bands overlap so little that this average may be what gives it most of them, so they and the Sommerfeld coefficient are only rough.", "Through its 9 O, Sr1 shares faces with 5 Sr, 2 Ni and 2 Ru, edges with 4 Sr, and corners with 8 Sr and 1 Ni. Through its 9 O, Sr2 shares faces with 5 Sr, 2 Ni and 2 Ru, edges with 4 Sr, and corners with 8 Sr and 1 Ru. Through its 6 O, Ni shares faces with 8 Sr, and corners with 2 Sr and 4 Ru. Through its 6 O, Ru shares faces with 8 Sr, and corners with 2 Sr and 4 Ni.", "The relaxed crystal is itself among the listed phases, one built by analogy with a form of Sr₄FeRuO₈.", "The magnetic order is undecided, since the lowest states are too close to rank with confidence.", "Occupations of the d shells' natural orbitals, out of 1 for each spin, with U = 2.4 eV on Ni: Ni, majority 1.00 × 3, 0.97, 0.70 and minority 0.99 × 3, 0.31, 0.19.", "The electrons with a U may settle in several states, and this is the lowest that a search found in this cell.", "Any gap is under 0.05 eV, as the valence and conduction bands touch or nearly do.", "The crystal comes out as a metal with its U, which suits insulators: a U favours moments, and an order of charges or orbitals that would open a gap can be missed."]}, "run_times": {"relaxation_and_ground_state": ["The learned potential PET-OMat, first guess at the structure, which DFT may not use (14 atoms): 9 s on 4 vCPUs (Intel Xeon).", "r²SCAN+U single point, 10 runs (14 atoms): from 10 s (36 k-points, spin-polarised, light settings) to 33 s (144 k-points, spin-polarised, light settings) on 4 vCPUs (AMD EPYC), summing to 3.5 min.", "r²SCAN+U single point, 13 runs (spin-polarised): from 10 s (14 atoms, 192 k-points, light settings) to 7.3 min (56 atoms, 192 k-points) on 16 vCPUs, summing to 14 min.", "r²SCAN+U search for the lowest filling of the orbitals, 3 runs (14 atoms, 3×3×3 k-mesh, spin-polarised, light settings): 13 to 44 s each on 4 vCPUs (AMD EPYC), summing to 96 s.", "r²SCAN+U relaxation, 2 runs (spin-polarised): 24 s (14 atoms, 200 k-points, 8 steps) and 73 s (56 atoms, 30 k-points, 6 steps) on 16 vCPUs (AMD EPYC).", "r²SCAN+U single point with band energies, 5 runs (14 atoms, 768 k-points, spin-polarised): from 33 s (bands at 40 k-points) to 74 s (bands at 705 k-points) on 16 vCPUs (AMD EPYC), summing to 3.9 min.", "Together these used 5.5 vCPU-hours."]}}